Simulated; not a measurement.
{"capacitor": "A film of wurtzite Al₀.₆₇Sc₀.₃₃N (0001), 16 cation planes thick, at the polar bulk's lattice, between Pt(111) electrodes", "model": "It's a periodic stack at 0 K, which starts as one domain with abrupt, coherent interfaces, though the search may move their outermost anions. One slab of the electrode joins the film's top to the next image's bottom, which shorts the capacitor. The cell's area is 27.6 Å², each plane has 3 of the film's cations, and the electrodes are strained onto it. The alloy is one ordered arrangement, with the same composition in every layer, and its rarer cations in zigzag chains of neighbours across the film, so its gap can differ from a random alloy's. Unless a change is named, the film starts stoichiometric, in whole bilayers. Polarisation is counted from the flat, layered form's, so it points to the metal-polar face.", "method": "Plane-wave PAW DFT in VASP 6.6.1 at 520 eV, with 6 irreducible k-points, Gaussian smearing of 0.15 eV and no spin. For each face the learned potential PET-MAD proposed structures, from a basin-hopping search of the registry and the outermost atoms' places, at one orientation of the electrode. Where it found several low ones, they were ranked by three DFT steps each, in a film of 6 cation planes whose middle was held as in the bulk. The whole stack's atoms and its third cell vector were then relaxed in r²SCAN+rVV10, with PET-MAD proposing the steps. Every other method is a single point on that structure. A barrier is the distance from the Fermi level to the film's band edge, extrapolated to its outermost cations along the straight line of the electrostatic potential at its middle's atoms, whose slope is the field. In a polar (001) fluorite that line is fitted with a tail from each face, which falls to 31% a plane, so its field is the one that the middle would have without the faces' distortions. r²SCAN+rVV10's edges are those of a crystal that repeats the film's middle, on a Γ-centred mesh and without spin–orbit coupling. Each other method's edges are those, moved by its difference from r²SCAN+rVV10 in the bulk. r²SCAN+rVV10, PBEsol, LDA and RPBE, whose gaps are too small, are each self-consistent in the whole stack, as is TASK, whose gap is wider. The values with HSE06's edges keep r²SCAN+rVV10's potential and Fermi level in the stack. The polarisation is the Berry phase of the crystal that repeats the middle, and the displacement field adds the electrons' response to the film's field, by PBEsol's optical permittivity. A layer's offset is null where it lacks a fifth or more of the bulk's anions. A contact is a pair within 1.2 times the sum of its covalent radii, and isn't a bond where anions lie between two metals.", "known_errors": "These ideal interfaces miss our marks against measured ones, which are rough, oxidised and full of defects. Our 52 barriers with HSE06's edges are a mean of 0.6 eV (28%) off, counting three that we couldn't calculate as wholly wrong, and their changes between electrodes 0.47 eV (94%), with 71% of signs right. In GaN the Fermi level always came out too near the valence band, by up to 1.2 eV. In our own tests, HSE06 in the whole stack differed from its edges alone by a mean of 0.15 eV, and by up to 0.7 (25%). An electrode twice as thick moved two stacks' barriers by up to 0.07 eV (3%), and Quantum ESPRESSO matched VASP's PBEsol barriers to a mean of 0.01 eV (under 1%). The barriers' changes on switching also miss our mark. Eight are a mean of 0.7 eV (130%) from measured ones, which is worse than guessing no change. SrRuO₃'s screening length on BaTiO₃ is 2.1 and 3.4 times two measured ones. An electrode twice as thick moved two stacks' changes by 0.05 eV (14 and 10%). Faces of nearly the same energy can have very different barriers, and the search can miss a lower one. Between HfO₂, Hf₀.₅Zr₀.₅O₂ and ZrO₂ on one electrode, beyond the usual shift between those films, 30% of the barriers differed by over 0.25 eV (14% of their mean), and the worst by 2.5 eV, which can reverse the change on switching. So such a difference may come from the face that was found, and not from the film or electrode.", "numerical_checks": "The relaxation took 5 DFT points, and left a largest force of 0.012 eV/Å. A single point with spin ended with moments of up to 0.17 µB, on Pt, and an energy 0.009 eV a cell lower. A finer k-mesh moves PBEsol's barriers by up to 0.014 eV (0.5% of its gap), and the voltage across the film from 0.306 to 0.304 V (by 1%). Spin moves r²SCAN+rVV10's barriers by up to 0.005 eV (0.1% of its gap), and the voltage across the film from 0.326 to 0.327 V (by 0%).", "the_film's_bulk": {"lattice": "stress-free", "atoms_in_its_cell": 12, "that_cell's_r²SCAN+rVV10_edges_A": [5.636, 5.657, 4.96], "angles_deg": [90.0, 90.0, 119.9], "gaps_eV": {"r²SCAN+rVV10": 3.28, "PBEsol": 2.8, "LDA": 2.75, "RPBE": 2.94, "TASK": 3.93, "HSE06": 4.2}, "the_polar_phase's_r²SCAN+rVV10_polarisation_across_the_film_uC_per_cm2": 106.3, "its_PBEsol_optical_permittivity": 5.7}, "the_electrodes": {"crystal": "fcc Pt", "face": "Pt(111)", "r²SCAN+rVV10_bulk_a_b_c_A": [3.935, 3.935, 3.935], "principal_strains_to_fit_the_film_percent": [1.8, 1.3], "atomic_planes": 5, "atoms_in_its_first_plane": {"Pt": 4}}, "on_switching": {"about": "The downward state is the upward one inverted. Each polarity has its own lowest interfaces, so these include any change in their bonding or registry, which a real electrode may not follow. The effective screening length is ε₀ times the barrier's change over the displacement field's, and is negative where that bonding outweighs the imperfect screening.", "either_electrode": {"electron_barrier_with_the_polarisation_pointing_away_less_towards_it_eV": {"r²SCAN+rVV10": -0.33, "PBEsol": -0.31, "LDA": -0.29, "RPBE": -0.31, "TASK": -0.34, "the_methods_agree_in_sign": "yes", "PBEsol_on_a_finer_k-mesh": -0.3, "r²SCAN+rVV10_with_spin": -0.33}, "r²SCAN+rVV10_effective_screening_length_A": -0.013}}, "polarised_upwards": {"outcome": "It stays polar, with 101% of the bulk's polarisation across its middle.", "between_the_outermost_cation_planes_A": 37.33, "barriers_at_the_bottom_and_top_eV": {"HSE06's edges on r²SCAN+rVV10's line-up": {"for_electrons": [2.2, 2.53], "for_holes": [2.02, 1.7]}, "r²SCAN+rVV10": {"for_electrons": [1.86, 2.19], "for_holes": [1.45, 1.12]}, "PBEsol": {"for_electrons": [1.54, 1.85], "for_holes": [1.28, 0.97]}, "LDA": {"for_electrons": [1.51, 1.8], "for_holes": [1.26, 0.98]}, "RPBE": {"for_electrons": [1.65, 1.96], "for_holes": [1.32, 1.01]}, "TASK": {"for_electrons": [2.35, 2.7], "for_holes": [1.6, 1.26]}, "PBEsol_on_a_finer_k-mesh": {"for_electrons": [1.53, 1.84], "for_holes": [1.29, 0.99]}, "r²SCAN+rVV10_with_spin": {"for_electrons": [1.86, 2.19], "for_holes": [1.45, 1.13]}}, "upward_field_in_the_film_MV_per_cm": {"r²SCAN+rVV10": 0.9, "PBEsol": 0.8, "LDA": 0.8, "RPBE": 0.8, "TASK": 0.9}, "r²SCAN+rVV10_in_the_middle": {"upward_polarisation_of_its_structure_at_no_field_uC_per_cm2": 107.3, "upward_displacement_field_uC_per_cm2": 107.7, "strain_across_the_film_percent": 0.1}, "r²SCAN+rVV10_cation_planes_from_the_bottom": {"height_A": [0.0, 2.51, 5.0, 7.48, 9.96, 12.45, 14.93, 17.41, 19.89, 22.38, 24.86, 27.35, 29.84, 32.32, 34.8, 37.33], "cations'_offset_above_their_layer's_anions_A": [0.44, 0.51, 0.51, 0.51, 0.51, 0.51, 0.51, 0.51, 0.51, 0.51, 0.51, 0.51, 0.51, 0.51, 0.51, 0.56], "that_offset_in_the_bulk_A": [0.5, 0.5, 0.5, 0.5, 0.5, 0.5, 0.5, 0.5, 0.5, 0.5, 0.5, 0.5, 0.5, 0.5, 0.5, 0.5], "states_at_the_Fermi_level_per_eV_and_cation": [0.022, 0.0027, 0.00033, 5.2e-05, 6.8e-06, 1.2e-06, 2.2e-07, 1.1e-07, 4.4e-07, 1.6e-06, 1.2e-05, 3.6e-05, 0.00034, 0.00083, 0.01, 0.017], "cations'_mean_Bader_charge_e": [2.23, 2.23, 2.23, 2.23, 2.23, 2.23, 2.23, 2.23, 2.23, 2.23, 2.23, 2.23, 2.23, 2.23, 2.23, 2.19]}, "r²SCAN+rVV10_interfaces": {"bottom": {"outermost_cations_to_the_electrode's_first_plane_A": 2.57, "that_plane's_buckling_A": 0.4, "outermost_non-metals'_heights_beyond_those_cations_A": {"N": [0.32, 0.5, 0.5]}, "contacts_from_the_film_to_the_electrode": [{"pair": "N–Pt", "per_nm2": 10.9, "shortest_and_mean_A": [2.09, 2.12]}, {"pair": "Sc–Pt", "per_nm2": 14.5, "shortest_and_mean_A": [2.66, 3.32]}, {"pair": "Al–Pt", "per_nm2": 21.7, "shortest_and_mean_A": [3.01, 3.05]}], "Bader_charge_of_the_electrode's_nearer_half_e_per_nm2": 0.63, "outermost_non-metals'_mean_Bader_charges_e": {"N": -1.82}, "search": "PET-MAD relaxed 192 structures, and DFT tried 4. In J/m² over the chosen one they had 0.00, 0.01, 0.24, 0.23 in r²SCAN+rVV10, roughly, and 0.00, 0.07, 0.19, 0.21 on PET-MAD."}, "top": {"outermost_cations_to_the_electrode's_first_plane_A": 2.41, "that_plane's_buckling_A": 0.07, "outermost_non-metals'_heights_beyond_those_cations_A": {"N": [-0.61, -0.61, -0.46]}, "contacts_from_the_film_to_the_electrode": [{"pair": "Al–Pt", "per_nm2": 7.2, "shortest_and_mean_A": [2.52, 2.54]}, {"pair": "Sc–Pt", "per_nm2": 14.5, "shortest_and_mean_A": [2.7, 3.13]}], "Bader_charge_of_the_electrode's_nearer_half_e_per_nm2": -5.27, "outermost_non-metals'_mean_Bader_charges_e": {"N": -2.18}, "search": "PET-MAD relaxed 192 structures, and DFT tried 4. In J/m² over the chosen one they had 0.00, 0.02, 0.01, 0.26 in r²SCAN+rVV10, roughly, and 0.00, 0.01, 0.03, 0.30 on PET-MAD."}}, "r²SCAN+rVV10_structure": {"formula": "N48Sc16Al32Pt20", "cell_A": [[5.636, 0.0, 0.0], [-2.818, 4.905, 0.0], [0.283, 1.701, 51.33]], "only_these_atoms_are_printed": "those from 0.7 Å inside the outermost cations' planes to 3.7 Å outside", "atoms_x_y_z_A": "Pt 0.08 0.03 -2.83; Pt -1.23 2.36 -2.52; Pt 1.59 2.61 -2.52; Pt 2.74 0.01 -2.43; N -0.95 1.88 -0.50; N 1.87 3.09 -0.50; N 2.23 0.03 -0.32; Sc 0.07 0.03 -0.16; Al 0.13 3.27 0.08; Al 2.95 1.70 0.08; N 0.21 3.16 36.72; N 3.02 1.80 36.72; N 5.60 0.03 36.87; Al 1.99 3.27 37.32; Al -0.83 1.70 37.33; Sc 2.06 0.03 37.34; Pt 0.35 0.13 39.72; Pt -1.06 2.56 39.72; Pt 1.77 2.59 39.74; Pt 3.19 0.12 39.79"}}, "run_times": ["r²SCAN+rVV10 relaxation of the film's bulk crystal in VASP (12 atoms): 1,844 s on 32 vCPUs (AMD EPYC).", "r²SCAN+rVV10, PBEsol, LDA, RPBE, TASK band edges of the film's bulk crystal in VASP (12 atoms): 82 s on 32 vCPUs (Intel Xeon).", "HSE06 band edges of the film's bulk crystal in VASP (12 atoms): 927 s on 32 vCPUs (AMD EPYC).", "r²SCAN+rVV10 Berry phases and PBEsol optical permittivity of the film's bulk crystal in VASP (12 atoms): 672 s on 32 vCPUs (AMD EPYC).", "r²SCAN+rVV10 relaxation of an electrode's bulk crystal in VASP (4 atoms): 309 s on 16 vCPUs (AMD EPYC).", "search for an interface's structure with the learned potential PET-MAD, 2 runs (44 atoms): 231 to 263 s each on 32 vCPUs (AMD EPYC, Intel Xeon).", "first relaxation of a capacitor with the learned potential PET-MAD, 8 runs (56 to 116 atoms): 18 to 23 s each on 8 vCPUs (AMD EPYC).", "r²SCAN+rVV10 relaxation of a capacitor in VASP, with steps from PET-MAD, 8 runs (56 to 116 atoms): 666 to 3,417 s each on 32 vCPUs (AMD EPYC, Intel Xeon).", "r²SCAN+rVV10 single point of a capacitor in VASP, with Bader charges by critic2 (116 atoms): 2,060 s on 32 vCPUs (AMD EPYC).", "PBEsol, LDA, RPBE single points of a capacitor in VASP (116 atoms): 1,335 s on 32 vCPUs (AMD EPYC).", "PBEsol single point of a capacitor in VASP (116 atoms): 1,451 s on 32 vCPUs (Intel Xeon).", "r²SCAN+rVV10 single point of a capacitor with spin in VASP (116 atoms): 2,961 s on 32 vCPUs (AMD EPYC).", "TASK single point of a capacitor in VASP (116 atoms): 876 s on 32 vCPUs (Intel Xeon).", "r²SCAN+rVV10 band edges and Berry phase of a crystal that repeats the film's middle in VASP (12 atoms): 91 s on 32 vCPUs (AMD EPYC)."]}